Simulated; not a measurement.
{"formula": "TlAl3(BO3)4", "space_group": "R32", "property": "orbital make-up of the electronic states", "method": {"name": "r²SCAN, with Löwdin's projections of the states", "program": "our DFT code", "known_error": "In our tests on 61 crystals, our DFT code and VASP agreed within 0.05 eV on a centre and 1 point on a share nine times in ten, but another choice of orbitals often changes a share by 10 to 60% of itself, and typically moves a centre by 0.1 eV, or by 0.3 for an early metal's d and 0.7 for a metal's p."}, "notes": ["Our DFT code projects the states on free atoms' orbitals, made orthogonal by Löwdin's method, and our own script averages over energy, so counts and shares are approximate.", "A shell's centre is the mean energy of the middle 80% of its filled states, over all its element's atoms, and its marks are the means around their 10% and 90% points. Its count includes its share of the bonds, so a formally empty shell has one too.", "What a shell has below the lowest energy that is counted, as in the 2s bands of N, O and F, is left out, so its count can be short.", "Energies are from the valence-band top, and states are counted down to −12 eV, or −17 for Tl 6s. A shell may have gaps between its marks, so its centre is a mean and needn't be a level. Weight in a distant band can pull a mark far out, and the centre too.", "The shares of the highest filled and the lowest empty state are means over any states that are degenerate with them. Those within 0.3 eV can differ, since a flatter band nearby can outweigh that state.", "The rest of the states lies in shells that aren't named, such as most elements' outer s, or in no orbital, as between the atoms.", "These states are calculated without spin–orbit coupling, which would split Tl 6p.", "The remaining notes are on the crystal's structure and ground state.", "The gap in r²SCAN is typically 20 to 30% too narrow, by our tests."], "structure": {"cell": {"a": 9.303, "c": 7.169}, "sites": [["Tl", "3a", 0, 0, 0], ["Al", "9d", 0.557, 0, 0], ["B", "3b", 0, 0, 0.5], ["B", "9e", 0.4454, 0, 0.5], ["O", "9e", 0.5923, 0, 0.5], ["O", "9e", 0.8516, 0, 0.5], ["O", "18f", 0.0332, 0.2184, 0.1862]], "relaxed_in": "r²SCAN", "starting_structure": "a calculated one from the Alexandria database"}, "values": {"filled_shells": {"Tl 6s": {"electrons_per_atom": 0.8, "centre_eV": -5.59, "lower_mark_eV": -6.8, "upper_mark_eV": -2.2}, "Tl 6p": {"electrons_per_atom": 0.7, "centre_eV": -3.48, "lower_mark_eV": -5.9, "upper_mark_eV": -1.4}, "Al 3p": {"electrons_per_atom": 0.7, "centre_eV": -4.53, "lower_mark_eV": -7.1, "upper_mark_eV": -1.8}, "B 2p": {"electrons_per_atom": 1.0, "centre_eV": -4.76, "lower_mark_eV": -6.7, "upper_mark_eV": -2.2}, "O 2p": {"electrons_per_atom": 5.0, "centre_eV": -3.0, "lower_mark_eV": -6.6, "upper_mark_eV": -0.6}}, "shares_within_0.3_eV_of_the_valence_band_top_percent": {"O 2p": 96, "B 2p": 1, "Al 3p": 1, "the rest": 1}, "shares_within_0.3_eV_of_the_conduction_band_bottom_percent": {"Tl 6s": 54, "O 2p": 28, "Al 3p": 2, "B 2p": 1, "the rest": 14}, "shares_of_the_highest_filled_state_percent": {"O 2p": 97, "B 2p": 1, "the rest": 1}, "shares_of_the_lowest_empty_state_percent": {"Tl 6s": 56, "O 2p": 24, "Al 3p": 2, "B 2p": 1, "the rest": 17}}, "ground_state": {"method": "r²SCAN", "program": "our DFT code", "energy_above_hull_meV_per_atom": 0, "magnetic_order": "none"}, "run_times": {"this_property": ["Our DFT code, r²SCAN single point with density of states (20 atoms, 5×5×5 k-mesh, 11×11×11 k-mesh for the density of states): 12 s on 16 vCPUs (AMD EPYC)."]}}